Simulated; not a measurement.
{"formula": "Ca2CuO3", "space_group": "Immm", "property": "vacancy", "of": {"defect": "Ca vacancy", "charge": 0}, "method": {"name": "r²SCAN supercell, relaxed in a fixed cell", "program": "dft", "known_error": "In 25 pure metals the vacancy's energy was 0.3 eV from the measured one on average and up to 1.1 eV off, and five vacancies other than O's in compounds with a gap were 0.2 to 1.1 eV too low; no alloy or metallic compound was checked, and of magnetic compounds only two oxides, whose O vacancies were 0.3 and 0.9 eV too high."}, "notes": ["Those differ slightly, which adds to the error of any difference between the runs, and can by itself fail a check.", "Only the neutral defect was calculated, though in a crystal with a gap a charged one may cost less.", "The remaining notes are on the crystal's structure and ground state.", "r²SCAN can choose the wrong magnetic order, or give one to a crystal that really has none."], "caution": "The crystal's structure or ground state is in some doubt; see the notes after the results.", "values": {"formation_energy_with_its_atom_put_in_its_element_eV": null, "element_as": null, "change_of_net_moment_muB": null}, "structure": {"cell": {"a": 3.248, "b": 3.774, "c": 12.142}, "sites": [["Ca", "4i", 0, 0, 0.3504], ["Cu", "2a", 0, 0, 0], ["O", "2d", 0.5, 0, 0.5], ["O", "4i", 0, 0, 0.1604]], "relaxed_in": "r²SCAN", "starting_structure": "a measured one from the Crystallography Open Database"}, "ground_state": {"method": "r²SCAN", "program": "dft", "energy_above_hull_meV_per_atom": 0, "magnetic_order": "antiferromagnetic"}, "notes_on_the_results": {"notes": ["Its energy isn't settled. It changes the moments of atoms over 5.2 Å away by up to 0.8 μB, so the supercell has left the crystal's magnetic state. In a supercell of 72 atoms that repeats every 10.0 Å, the calculation gave 6.51 eV for the vacancy, against fcc Ca (space group Fm-3m). A lone vacancy's energy in this crystal may be very different, so nothing here counts as a value. A learned potential (PET-OMat) gave DFT its first guess. Four further starting structures for DFT had a new bond between two of the vacancy's anions. Those gave no clearly lower form.", "The remaining notes are on the crystal's structure and ground state.", "Without a U, the gap in r²SCAN of a compound with moments on an open d shell can be several times too narrow."]}, "run_times": {"this_property": ["The learned potential PET-OMat, relaxations of a supercell with a vacancy (71 atoms, 1 defect position): 46 s on 16 vCPUs (AMD EPYC).", "r²SCAN relaxation in a fixed cell, with its SCF unconverged, 3 runs (71 atoms, 9 k-points, spin-polarised): from 7.2 min to 22 min (9 steps) on 16 vCPUs (AMD EPYC), summing to 48 min.", "r²SCAN relaxation in a fixed cell, 3 runs (71 atoms, 9 k-points, spin-polarised): from 13 min (5 steps) to 65 min (16 steps) on 32 vCPUs (AMD EPYC), summing to 2.1 h.", "r²SCAN relaxation in a fixed cell (71 atoms, 9 k-points, spin-polarised, 13 steps): 32 min on 16 vCPUs (AMD EPYC).", "r²SCAN single point, 5 runs (spin-polarised): from 18 s (12 atoms, 144 k-points) to 79 s (71 atoms, 24 k-points) on 16 vCPUs (AMD EPYC), summing to 4.7 min.", "r²SCAN single point (12 atoms, 54 k-points, spin-polarised): 20 s on 4 vCPUs (AMD EPYC).", "r²SCAN relaxation in a fixed cell, 2 runs (9 k-points, spin-polarised): 52 s (72 atoms, 5 steps) and 1.7 min (71 atoms, 8 steps) on 16 vCPUs (AMD EPYC).", "Together these used 90 vCPU-hours.", "Its runs, timed or not, include those on the perfect crystal, but not any shared ones behind its element's energy."]}}